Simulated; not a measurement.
{"formula": "BaBiSbO6", "space_group": "P-31c", "property": "point defect", "of": {"defect": "W on Bi's site"}, "method": {"name": "r²SCAN supercell at one k-point, searched from several starting structures in PBEsol, relaxed in VASP, given its energies by single points in our DFT code, corrected for its size, and set against HSE06's band edges", "program": "VASP 6.6.1 for the supercells' structures, with our DFT code for their energies, our DFT code for the band edges and the permittivity, and pydefect 0.10.1 for the correction", "known_error": "Twenty donors' levels were 0.15 eV from measured ones on average, but the seven deeper than 0.1 eV were 0.4 off and the worst 1.4; formation energies were 0.5 eV off for Schottky and Frenkel pairs, nearly all in halides, and a like calculation of neutral oxygen vacancies was 0.8 eV off. All those tests but the oxygen vacancies' had VASP's energies for the supercells, and not our DFT code's. The cells weren't relaxed again in our DFT code, which would usually change the energies only slightly."}, "notes": ["Charges from +1 to −1 were calculated, in a supercell of 54 atoms whose images lie 9.5 Å apart. There, at one mean-value k-point, away from Γ, VASP relaxed ten defect structures with PBEsol, and then, with r²SCAN, the best at each charge that the defect held. A relaxation stops, often at its first step in the second functional, once it is predicted to gain under 4 meV more in the first or 8 meV in the second, and that gain is counted. One that runs out of steps may have up to 50 meV left. The size correction (after Kumagai and Oba) uses a static permittivity of 8.1 to 11.6 by axis.", "Where W has a partly filled d or f shell, its levels are less sure, since r²SCAN misplaces such a shell.", "Each charge's spin was chosen at a k-point that splits degenerate levels, and in PBEsol unless another came close there, so a higher one may be the true one. Only the nearest neighbours are listed, so longer bonds may be left out. In such a compound of Bi, HSE06's gap may be too wide as well as too narrow, and the levels' depths err with it. The edges' error also passes into the formation energies of charged states, and of those with a shallow or localised carrier.", "Spin–orbit coupling is left out, though it is strong in the 5d shell of W, so any level or spin that involves that shell is less sure.", "The remaining notes are on the crystal's structure and ground state.", "The gap in r²SCAN is typically 20 to 30% too narrow, by our tests."], "caution": "Some of these results are doubtful; see the notes after them.", "values": {"host_band_gap_eV": 3.36, "stable_charges": null, "transition_levels": [{"charges": "+1/0", "above_valence_band_eV": null, "below_conduction_band_eV": null}], "formation_energy_with_fermi_level_at_valence_band_top_eV": {"+1": -0.91, "0": null}, "formation_energy_with_fermi_level_in_mid_gap_eV": 0.77, "growth_for_these_energies": {"chemical_potentials_from_elements_at_0_K_eV": {"W": -10.13, "Bi": -3.02}, "in_equilibrium_with": ["solid BaBi₂O₆ (structure by analogy)", "solid Bi₄O₇ from the Materials Project", "solid Ba₂Bi₂O₇ (structure by analogy)", "solid BaWO₄ from the Materials Project"]}}, "structure": {"cell": {"a": 5.469, "c": 11.574}, "sites": [["Ba", "2b", 0, 0, 0], ["Bi", "2c", "1/3", "2/3", 0.25], ["Sb", "2d", "2/3", "1/3", 0.25], ["O", "12i", 0.0149, 0.39, 0.6507]], "relaxed_in": "r²SCAN", "starting_structure": "a calculated one from the Alexandria database"}, "ground_state": {"method": "r²SCAN", "program": "our DFT code", "energy_above_hull_meV_per_atom": 3, "magnetic_order": "none"}, "notes_on_the_results": {"notes": ["Aligned by the mean electrostatic potential, HSE06's valence-band top lies 0.77 eV below r²SCAN's, and its conduction-band bottom 0.26 eV above r²SCAN's, whose gap is 2.32 eV with the supercell's settings. These values leave out spin–orbit coupling, which widens the ground state's gap by 0.03 eV. Unless it is said below, a deep level stays put while those edges move, so its depth changes by that edge's shift.", "The formation energies and levels are from single points in our DFT code with r²SCAN, at the same k-point, on the structures that VASP relaxed: the perfect cell's and the defect's at charges of +1, 0 and −1. The elements' energies are our DFT code's too, as the chemical potentials are. The structures, the spins, the orbitals that decide which states count and the trapped electron's binding are VASP's. So are r²SCAN's own gap and band edges above.", "The level (+1/0) isn't settled: at a charge of 0, the search for a trapped electron found only one that has at most a quarter of its orbital on any one atom, and whose depth this method can't give. Such a carrier can still be a small polaron that one atom shares with its neighbours. By r²SCAN or r²SCAN+rVV10, with the self-interaction taken out, most that we examined had over two thirds of their orbital on seven atoms.", "At a charge of +1, it has 6 O at 1.94 Å, where Bi had 6 O at 2.11 Å. At a charge of −1, it has 6 O at 1.91 to 1.94 Å, where Bi had 6 O at 2.11 Å.", "By these energies the crystal can't form from O₂ at 1000 K and 1 bar (−1.10 eV for O), so, of the growths that its competing phases allow, the one that needs the least of that gas is taken, whether or not it is the best. These energies put the crystal 3 meV per atom above its competing phases of other formulas, which is within the functional's error, so it is taken as level with them, which narrows the chemical potentials' range or fixes them.", "These further numbers aren't settled. A state at a charge of 0 isn't counted, since a carrier might trap itself more deeply. If it is counted, then by r²SCAN's own states, at +1, 0 and −1, (+1/0) lies 0.45 eV below the conduction-band bottom, and (0/−1) lies 0.16 eV below the conduction-band bottom. At a charge of 0 the search for a trapped electron found one that is bound by 1.17 eV, but only 24% of it lies on its leading atom. The distortion that traps the electron costs 1.09 eV, so that its light would peak at 1.10 eV.", "At a charge of −1, but for the move of the conduction-band bottom to HSE06's, electrons are bound hardly more deeply than in the perfect crystal, if at all, and may lie on the host. So that charge isn't counted. Whether a charge more negative than 0 is stable isn't known, since that turns on an energy that this method can't give.", "These numbers aren't settled, and are only for information. The charges that came out stable are +1 and −1. With the Fermi level at the valence-band top, the formation energy came out at 2.38 eV or less at a charge of 0 and 5.19 eV at −1. A bound isn't a run's energy, but that of the next charge with a weakly bound carrier added. Counted from the valence-band top, the runs put the level (+1/−1) at 3.05 eV.", "With the Fermi level less than 0.91 eV above the valence-band top its energy is below zero, so it would form until it had pushed the Fermi level back."]}, "run_times": {"this_property": ["Our DFT code, r²SCAN single point (18 atoms, 48 k-points): 9 s on 4 vCPUs (AMD EPYC).", "Our DFT code, HSE06 single point with band energies (18 atoms, 48 k-points, bands at 1 k-point): 61 s on 16 vCPUs (AMD EPYC).", "Our DFT code, r²SCAN single point with band energies (18 atoms, 75 k-points, bands at 4 k-points): 12 s on 4 vCPUs (AMD EPYC).", "Our DFT code, r²SCAN DFPT Γ-point phonons, permittivity and Born charges with their ground state (18 atoms, 75 k-points, further k-points of its own for the field's response): 55 s on 16 vCPUs (AMD EPYC).", "pydefect, finite-size charge corrections, 14 runs: 2 to 3 s each on 4 vCPUs (AMD EPYC), summing to 35 s.", "Our DFT code, r²SCAN single point, 4 runs (54 atoms, 1 k-point): from 23 s to 59 s (spin-polarised) on 4 vCPUs (Intel Xeon), summing to 2.4 min.", "Its runs, timed or not, include those on the perfect crystal, and any on an element, but not those behind its hull of competing phases."]}}